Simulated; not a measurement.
{"formula": "MgNb4Rh5", "space_group": "P4/mmm", "property": "optical response and colour of a metal", "method": {"name": "r²SCAN", "program": "dft", "known_error": "In our tests on 21 metals, its reflectance near 633 nm missed the measured one by 4 percentage points in the median, but by 19 to 28 in copper, TiN and AuAl₂, and in an earlier test by 38 in VN."}, "notes": ["The spectrum is that of independent particles, without local fields or spin–orbit coupling. The free electrons' damping isn't calculated, but taken as 0.1 eV. The transitions between bands are smeared by 0.1 eV, and their lifetimes, which would smooth peaks and dips, are left out.", "A reflectance is a flat surface's at normal incidence, and the colour is that of its mirror reflection in daylight. They and ε are means over polarisations. The film is free-standing and has that mean ε, and the sunlight is AM1.5G. The sphere is far smaller than the wavelength, and a value for a range is a mean over photon energy.", "The lowest plasmon is taken as the first energy at which ε₁ rises through zero with an ε₂ under 2, or under 5 if that zero is sharp. The strongest peak of energy loss can lie far higher. Over 8 eV ε₁ often grazes zero, so the plasmon can be many eV wide, and another zero could have counted. Its energy hasn't been tested against measurement."], "structure": {"cell": {"a": 2.892, "c": 18.527}, "sites": [["Mg", "1a", 0, 0, 0], ["Nb", "2g", 0, 0, 0.1922], ["Nb", "2g", 0, 0, 0.3976], ["Rh", "1d", 0.5, 0.5, 0.5], ["Rh", "2h", 0.5, 0.5, 0.0958], ["Rh", "2h", 0.5, 0.5, 0.2951]], "relaxed_in": "r²SCAN", "starting_structure": "a calculated one from the Alexandria database"}, "values": {"unscreened_plasma_energy_of_free_electrons_eV": 6.21, "least_unscreened_plasma_energy_over_polarisations_eV": 5.47, "polarisation_of_plasmon_and_onset": "across c", "lowest_plasmon_eV": 9.89, "interband_onset_eV": null, "reflectance_percent": {"450 nm": 57, "550 nm": 63, "633 nm": 62, "650 nm": 61}, "permittivity_at_633_nm": {"ε1": -1.7, "ε2": 34}, "interband_ε2": {"0.5 eV": 73, "0.75 eV": 37, "1 eV": 23, "1.25 eV": 19, "1.5 eV": 24, "2 eV": 34, "3 eV": 18, "5 eV": 14}, "plasmonic_quality_−ε1/ε2_at_633_nm": 0.05, "colour_CIELAB": {"L*": 83, "a*": -1, "b*": 5, "C*": 5}, "sunlight_absorbed_by_an_opaque_piece_percent": 34, "daylight_through_a_10_nm_film_percent": 15, "width_of_hyperbolic_range_eV": 0.0, "absorption_of_a_small_sphere_in_water_um2_per_um3": {"400 to 700 nm": 12, "700 to 1350 nm": 4.9}, "mean_interband_ε2_from_800_to_2500_nm": 31}, "ground_state": {"method": "r²SCAN", "program": "dft", "energy_above_hull_meV_per_atom": 34, "magnetic_order": "none"}, "notes_on_the_results": {"notes": ["The free electrons' plasma energy is 6.21 eV (6.5 across c and 5.5 along c). The plasmon is given for light polarised across c, where the crystal conducts best. That polarisation's ε₁ first rises through zero at 1.40 eV, but with an ε₂ of 25 that is too damped to count as a plasmon. The lowest zero that is sharp, or has little loss, is the plasmon at 9.89 eV.", "Up to 8 eV, the mean ε₂ of the transitions between bands has a local peak of 34 at 1.9 eV. For light polarised across c, the ε₂ of the transitions between bands is already over 1 at 0.3 eV, the lowest energy that is looked at, so no onset is given. A clear window, in which it stays under 1 just above the plasmon, is looked for only where the plasmon lies under 5 eV.", "At 633 nm, by axis, ε is −3.4 + 39i across c and 1.7 + 26i along c. Depending on the polarisation, it reflects 65% across c and 57% along c, a contrast of 8 points.", "Between 0.5 and 5 eV, a small sphere of it in water absorbs with its most prominent peak at 1.37 eV, where its cross-section for each volume is 7.0 μm² per μm³ and ε is −6.5 + 16i for the polarisation that absorbs most. By 5 eV that cross-section has risen further, to 38. The sphere's plasmon needs ε₁ near −3.5 and a small ε₂.", "From 2.94 eV to 4.06 eV, ε₁ is negative for one polarisation and positive for another, and that is the widest of several such stretches. But to count as hyperbolic it has to be larger in size than ε₂ in both, and no such range is 0.05 eV wide. Within that stretch it comes nearest at 3.48 eV, where ε is −5.6 + 17i across c and 4.4 + 16i along c."]}, "run_times": {"this_property": ["r²SCAN single point with independent-particle optics (10 atoms, 484 k-points, 242-point k-mesh for the optics, 171 bands, k·p interpolation between the k-points): 99 s on 4 vCPUs (AMD EPYC)."]}}